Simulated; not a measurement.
{"formula": "CdCr2S4", "space_group": "Fd-3m", "property": "relaxed structure and formation energy", "method": {"name": "r²SCAN", "program": "dft", "known_error": "On compounds other than oxides and halides in our tests, it missed measured formation enthalpies by 0.06 eV per atom and volumes by 1.6% on average. Its competing phases and elements may have used any of our builds. Put on one zero, their energies agreed within 0.13 meV per atom in nine of ten, but about one magnetic run in fifty ended in another state."}, "notes": ["A learned potential took the relaxation's first steps, and DFT finished it. No distortion of lower symmetry was looked for, except any that an order of spins or orbitals brings, so the crystal may be unstable against one.", "The hull is built from a list of measured and predicted phases of these elements, in the same method. Most of those were relaxed by a learned potential and then loosely by DFT, which in a few left the potential's cell as it was.", "In our tests the cohesive energies of 22 transition metals missed by 0.4 eV per atom on average, and a compound carries its elements' errors in proportion.", "The formation energy is relative to hcp Cd, antiferromagnetic bcc Cr and orthorhombic S₈.", "Our list of phases has no other structure of this formula, so none was compared.", "r²SCAN can choose the wrong magnetic order, or give one to a crystal that really has none."], "caution": "Some of these results are doubtful; see the notes after them.", "structure": {"origin_choice": 2, "cell": {"a": 10.284}, "sites": [["Cd", "8a", 0.125, 0.125, 0.125], ["Cr", "16d", 0.5, 0.5, 0.5], ["S", "32e", 0.2652, 0.2652, 0.2652]], "relaxed_in": "r²SCAN", "before_relaxation": {"source": "a measured one from the Crystallography Open Database", "space_group": "Fd-3m", "origin_choice": 2, "cell": {"a": 10.217}, "sites": [["Cd", "8a", 0.125, 0.125, 0.125], ["Cr", "16d", 0.5, 0.5, 0.5], ["S", "32e", 0.2643, 0.2643, 0.2643]]}}, "values": {"formation_energy_eV_per_atom": -1.015, "energy_above_hull_meV_per_atom": 0, "cohesive_energy_eV_per_atom": 3.85, "band_gap_eV": 1.31, "gap_is_direct": false, "least_direct_gap_eV": 1.43, "density_g_per_cm3": 4.21, "volume_Å3_per_atom": 19.42, "magnetic_order": "ferromagnetic", "kind_of_order_is_decided_in_this_method": true, "net_moment_μB_per_formula_unit": 6.0, "dimensions_of_bonding": 3, "is_polar": false, "nearest_neighbours_Å": {"Cr–S": 2.43, "Cd–S": 2.5}, "neighbours": {"Cd": "4 S at 2.50 Å [CdS₄ tetrahedron]", "Cr": "6 S at 2.43 Å [CrS₆ octahedron, angles 82 to 98°]", "S": "3 Cr at 2.43 Å and 1 Cd at 2.50 Å"}, "shortest_distances_of_other_pairs_Å": {"Cr–Cr": 3.64}, "lowest_mixture_of_other_formulas": [{"formula": "Cr2S3", "space_group": "R-3", "share_of_atoms": 0.714, "formation_energy_eV_per_atom": -1.044, "structure_is_from": "the Materials Project"}, {"formula": "CdS", "space_group": "P6_3mc", "share_of_atoms": 0.286, "formation_energy_eV_per_atom": -0.81, "structure_is_from": "the Materials Project"}], "energy_above_that_mixture_meV_per_atom": -38}, "measured": ["Measured at an unlisted temperature: a = 10.217 Å (Physik (Berlin) 180, 244, 1992; COD 1541138). The relaxed volume is 2.0% larger. In the measured cell, the relaxed fractional coordinates put every atom within 0.02 Å of its measured place.", "The measured magnetic order is ferromagnetic, at 2 K, by SQUID magnetometry, on single crystals (Hemberger et al., arXiv:cond-mat/0503434, 2005).", "The measured net moment is 6 μB per formula unit, at 2 K, by SQUID magnetometry, on a single crystal (Hemberger et al., 2005).", "The measured Curie temperature is 84.6 K, from magnetisation and susceptibility, on a single crystal (Tsurkan et al., Physical Review B, 2013).", "The measured Weiss temperature is 155 K, from the magnetic susceptibility, on a single crystal (Hemberger et al., arXiv:cond-mat/0503434, 2005).", "The measured highest Raman-active phonon that isn't an LO mode is 396 cm⁻¹, the Raman-active A1g mode, by Raman scattering, on a single crystal (Gnezdilov et al., arXiv:cond-mat/0702362, 2007).", "The measured electronic permittivity is about 7, at room temperature, by far-infrared reflectivity, on a single crystal (Rudolf et al., arXiv:0707.3776, 2007).", "A real order can be non-collinear, or repeat over a longer distance than any of the few arrangements that are calculated.", "A measured moment includes the orbital part, which a calculation without spin–orbit coupling leaves out.", "Measured: density 4.259 g/cm³ (spinel, theoretical full density).", "Measured: density 4.23 g/cm³ (spinel, experimental density).", "Measured: optical gap 1.6 eV (spinel, 300 K, approximate).", "Measured: optical gap 1.6 eV (spinel, 298 K).", "Measured: optical gap 1.57 eV (optical absorption edge at room temperature).", "Measured: saturation moment per atom 0.793 μB (spinel, single crystal, 4.2 K, vapor transport grown).", "Measured: saturation moment per atom 0.843 μB (spinel).", "Measured: volume 19.05 Å³/atom (diffraction)."], "notes_on_the_results": {"notes": ["Through its 4 S, Cd shares corners with 12 Cr. Through its 6 S, Cr shares edges with 6 Cr, and corners with 6 Cd.", "The relaxed crystal is itself among the listed phases, one from the Materials Project, and the Materials Project or the COD lists a sample in its space group.", "The gap depends on the magnetic order: on the k-points of the final runs in r²SCAN, an order with opposed spins at +12.9 meV per Cr has a gap about 0.5 eV wider than the given order's.", "The band gap runs from the top of the valence bands at a point near k = (0.33, 0.33, 0) in the majority spin to the bottom of the conduction bands at Γ in the other. At their nearest, the two edges' k-points lie 0.29 Å⁻¹ apart. The least direct gap within one spin lies at Γ. Here k is in the reciprocal axes of the conventional cell.", "Without a U, the gap in r²SCAN of a compound with moments on an open d shell can be several times too narrow."]}, "run_times": {"relaxation_and_ground_state": ["r²SCAN single point, 10 runs: from 5 s (14 atoms, 4×4×4 k-mesh, light settings) to 39 s (28 atoms, 108 k-points, spin-polarised) on 4 vCPUs, summing to 3.3 min.", "r²SCAN relaxation, 2 runs (spin-polarised): 16 s (14 atoms, 4×4×4 k-mesh, 5 steps) and 1.7 min (28 atoms, 25 k-points, 4 steps) on 4 vCPUs.", "r²SCAN single point with band energies, 2 runs (14 atoms, 6×6×6 k-mesh, spin-polarised): 19 s (bands at 21 k-points) and 21 s (bands at 9 k-points) on 4 vCPUs (Intel Xeon 6975P-C).", "Together these used 24 vCPU-minutes."]}}